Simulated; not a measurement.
{"formula": "SnF2", "space_group": "C2/m", "property": "spin–orbit splittings at the band edges", "method": {"name": "r²SCAN with spin–orbit coupling", "program": "dft", "known_error": "In our tests on 11 semiconductors with no atom heavier than tellurium, r²SCAN's split-off energies were typically 5% under the measured ones (in Carrier and Wei, arXiv:cond-mat/0403409), while its gaps are usually too narrow, and its spin splittings have had only one test against measurement (Sakano et al., arXiv:1205.3005)."}, "notes": ["The bands, and so the gap, were made self-consistent with spin–orbit coupling, with no atom moved.", "The crystal has an inversion, which with time reversal keeps every level twofold, so no band's spins are split.", "Coordinates of k are in the reciprocal axes of the conventional cell.", "The remaining notes are on the crystal's structure and ground state.", "The gap of a halide in r²SCAN+rVV10 is typically 25 to 35% too narrow, by our tests."], "structure": {"cell": {"a": 8.864, "b": 4.357, "c": 6.624, "beta": 125.96}, "sites": [["Sn", "4i", 0.2456, 0, 0.2676], ["F", "4i", 0.0256, 0, 0.8314], ["F", "4i", 0.2931, 0, 0.6497]], "relaxed_in": "r²SCAN+rVV10", "starting_structure": "a calculated one from the Alexandria database"}, "values": {"r²SCAN_gap_without_the_coupling_eV": 3.55, "r²SCAN_gap_with_the_coupling_eV": 3.53, "valence_top_at": "near k = (0, 0.33, 0)", "conduction_bottom_at": "near k = (0.75, 0, −0.67)", "valence_spin_splitting_meV": 0, "valence_spin_splitting_coefficient_α_eV_Å": 0, "conduction_spin_splitting_meV": 0, "conduction_spin_splitting_coefficient_α_eV_Å": 0}, "ground_state": {"method": "r²SCAN+rVV10", "program": "dft", "energy_above_hull_meV_per_atom": 46, "magnetic_order": "none"}, "notes_on_the_results": {"notes": ["Without the coupling, neither edge is a threefold level that lies clear of the other bands, so no split-off energy is given.", "The remaining notes are on the crystal's structure and ground state.", "The crystal lies 46 meV per atom above another structure of this formula, one from our own calculations in space group Pbcn.", "Another structure of this formula, a measured one (COD 1523455) in space group C2/c, lies 40 meV per atom below the crystal."]}, "run_times": {"this_property": ["r²SCAN single point, 2 runs (6 atoms): 5 s (96 k-points) and 7 s (405 k-points) on 4 vCPUs (AMD EPYC).", "r²SCAN single point with band energies, 3 runs (6 atoms, 96 k-points): from 3 s (bands at 23 k-points) to 12 s (bands at 187 k-points) on 4 vCPUs (AMD EPYC), summing to 25 s.", "r²SCAN+SOC single point with band energies (6 atoms, 96 k-points, with a search for the band edges over many further k-points): 6 s on 16 vCPUs (AMD EPYC).", "Together these used 4.1 vCPU-minutes."]}}